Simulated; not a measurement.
{"formula": "Fe2As", "space_group": "P4/nmm", "property": "relaxed structure and ground state", "method": {"name": "revPBE+D3", "program": "dft", "in_general": "The crystal is relaxed with density functional theory in a plane-wave PAW code, using revPBE+D3, with spin. That is revPBE, a GGA functional, with the D3(BJ) correction for dispersion forces. DFT starts from a learned potential's guess (PET-MAD or PET-OMat) where that lies near the starting structure, and from the starting structure too where the guess goes far. A few collinear magnetic orders are tried wherever a moment survives, and the relaxation keeps the starting symmetry unless such an order lowers it. All this is at 0 K, for perfectly ordered crystals, without zero-point energy, spin–orbit coupling or a Hubbard U."}, "structure": {"origin_choice": 2, "cell": {"a": 3.53, "c": 5.846}, "sites": [["Fe", "2a", 0.75, 0.25, 0], ["Fe", "2c", 0.25, 0.25, 0.333], ["As", "2c", 0.25, 0.25, 0.7293]], "relaxed_in": "revPBE+D3", "starting_structure": "a measured one from the Crystallography Open Database", "before_relaxation": {"space_group": "P4/nmm", "origin_choice": 2, "cell": {"a": 3.627, "c": 5.973}, "sites": [["Fe", "2a", 0.75, 0.25, 0], ["Fe", "2c", 0.25, 0.25, 0.33], ["As", "2c", 0.25, 0.25, 0.735]]}}, "values": {"volume_Å3_per_atom": 12.14, "density_g_per_cm3": 8.51, "formation_energy_eV_per_atom": -0.152, "band_gap_eV": 0.0, "magnetic_order": "antiferromagnetic", "net_spin_moment_μB_per_formula_unit": 0.0, "largest_atomic_spin_moment_μB": 1.96}, "measured": ["Measured at an unlisted temperature: a = 3.627 Å and c = 5.973 Å (Arkiv foer Kemi, Mineralogi och Geologi, B 12, 1, 1935; COD 1011298). Cells that old were often given in kX units, and so may be 0.2% too short. The relaxed volume is 7.3% smaller. In the measured cell, the relaxed fractional coordinates put every atom within 0.04 Å of its measured place."], "notes_on_the_results": {"notes": ["Relaxed Fe₂As: space group P4/nmm, 6 atoms in the primitive cell, 12.14 Å³ per atom, 8.51 g/cm³", "Neighbours: Fe1 has 4 As at 2.37 Å and 8 Fe (4 at 2.50 and 4 at 2.63 Å) [FeAs₄ tetrahedron, angles 96 to 116°]. Fe2 has 5 As (1 at 2.32 and 4 at 2.52 Å) and 4 Fe at 2.63 Å. As has 9 Fe (1 at 2.32, 4 at 2.37 and 4 at 2.52 Å).", "DFT ends in this structure both from the starting structure and from a learned potential's guess.", "Formation energy: −0.152 eV per atom, from ferromagnetic bcc Fe (space group Im-3m) and grey As (space group R-3m).", "Magnetism: antiferromagnetic, with no net moment. Spins are parallel out to 2.63 Å, and opposed in all of the Fe2–Fe2 pairs at 3.17 Å and in none of the Fe1–Fe1 pairs at 3.53 Å. The spins form (001) layers 2.0 Å apart, three up and three down. The moments within atomic spheres, whose radii are about 0.4 of each atom's shortest bond and so grow with it, are Fe1 ±1.38, Fe2 ±1.96 μB.", "This is the lowest state found from 20 collinear starts. On the structure relaxed from parallel spins, rougher runs with fewer k-points give the states these energies in meV per Fe, by the share of pairs that are opposed: this order (none of Fe1–Fe1 at 2.49 Å, none of Fe1–Fe2 at 2.62 Å, all of Fe2–Fe2 at 3.18 Å and all of Fe1–Fe1 at 5.86 Å), −12.0; parallel, 0; none of Fe1–Fe1 at 2.49 Å, all of Fe1–Fe2 at 2.62 Å, none of Fe2–Fe2 at 3.18 Å and none of Fe1–Fe1 at 5.86 Å, +51; all of Fe1–Fe1 at 2.49 Å, half of Fe1–Fe2 at 2.62 Å, none of Fe2–Fe2 at 3.18 Å and all of Fe1–Fe1 at 5.86 Å (0.6 to 1.8 μB on Fe), +136. With each relaxed and with the full k-points, this state lies 11.9 meV per Fe below parallel spins. The list leaves out further states, from +57 up.", "Band gap (revPBE+D3): none, so it is a metal. The density of states at the Fermi level, averaged over about 0.1 eV, is 0.93 per eV per atom."]}, "run_times": {"this_calculation": ["revPBE+D3 single point, 26 runs: from 5 s (6 atoms, 108 k-points, spin-polarised) to 41 s (12 atoms, 216 k-points, spin-polarised, light settings) on 4 vCPUs, summing to 6.0 min.", "revPBE+D3 relaxation, 3 runs (6 atoms, spin-polarised): from 7 s (192 k-points, 6 steps) to 37 s (432 k-points, 10 steps) on 4 vCPUs (Intel Xeon), summing to 69 s.", "revPBE+D3 relaxation, 2 runs (12 atoms, 256 k-points, spin-polarised): 18 s (6 steps) and 24 s (9 steps) on 16 vCPUs (AMD EPYC).", "revPBE+D3 single point, 4 runs (spin-polarised, light settings): from 39 s to 4.5 min (both of those: 6 atoms, 392 k-points) on 4 vCPUs, summing to 7.0 min.", "revPBE+D3 single point with band energies (12 atoms, 588 k-points, bands at 156 k-points, spin-polarised): 24 s on 16 vCPUs (AMD EPYC).", "s-dftd3, D3 dispersion energies at several volumes (6 atoms): 2 s on 4 vCPUs (AMD EPYC).", "Together these used 74 vCPU-minutes."]}}